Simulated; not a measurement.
{"formula": "NaPuBe2H8", "space_group": "P-3", "property": "optical response and colour of a metal", "method": {"name": "r²SCAN", "program": "dft", "known_error": "In our tests on 21 metals, its reflectance near 633 nm missed the measured one by 4 percentage points in the median, but by 19 to 28 in copper, TiN and AuAl₂, and in an earlier test by 38 in VN."}, "notes": ["The spectrum is that of independent particles, without local fields or spin–orbit coupling. The free electrons' damping isn't calculated, but taken as 0.1 eV. The transitions between bands are smeared by 0.1 eV, and their lifetimes, which would smooth peaks and dips, are left out.", "A reflectance is a flat surface's at normal incidence, and the colour is that of its mirror reflection in daylight. They and ε are means over polarisations. The film is free-standing and has that mean ε, and the sunlight is AM1.5G. The sphere is far smaller than the wavelength, and a value for a range is a mean over photon energy.", "These are the figures of the magnetic order that is given, and can change much with that order. The plasma energy and colour can be far off if the moments are false. Correlation, which makes the electrons of a narrow f band heavier, is left out, so the real plasma energies are probably lower. r²SCAN misplaces the f levels of Pu, so the transitions from or to them are unreliable.", "The remaining notes are on the crystal's structure and ground state.", "A partly filled 5f shell has several states in r²SCAN, and a calculation can end in one that is up to 0.1 eV per atom above the lowest, with another gap and another ranking of the magnetic orders. In our tests, r²SCAN's volumes for metals with moments on plutonium ran from 6% too small to 10% too large.", "The ground state's moments on plutonium are the spins alone, without the orbital moments that spin–orbit coupling brings. The real moments on plutonium, and their order, may be quite different, and in many such metals they vanish.", "DFT can miss strong correlation in the 5f bands of plutonium, so the real states at the Fermi level may be quite different.", "r²SCAN can give a metal moments that are too large, or that the real one lacks, and can choose the wrong order."], "caution": "Some of these results are doubtful; see the notes after them.", "structure": {"cell": {"a": 4.505, "c": 7.181}, "sites": [["Na", "1a", 0, 0, 0], ["Pu", "1b", 0, 0, 0.5], ["Be", "2d", "1/3", "2/3", 0.2949], ["H", "2d", "1/3", "2/3", 0.4996], ["H", "6g", 0.0898, 0.3292, 0.2437]], "relaxed_in": "r²SCAN", "starting_structure": "a calculated one from the Alexandria database"}, "values": {"unscreened_plasma_energy_of_free_electrons_eV": null, "polarisation_of_plasmon_and_onset": "none, as they are those of the mean ε", "lowest_plasmon_eV": null, "interband_onset_eV": 0.45, "reflectance_percent": {"450 nm": 11, "550 nm": 10, "633 nm": 11, "650 nm": 11}, "permittivity_at_633_nm": {"ε1": 3.8, "ε2": 0.64}, "interband_ε2": {"0.5 eV": 2.0, "0.75 eV": 3.1, "1 eV": 2.1, "1.25 eV": 1.9, "1.5 eV": 0.46, "2 eV": 0.68, "3 eV": 0.37, "5 eV": 3.2}, "colour_CIELAB": {"L*": 39, "a*": 1, "b*": -2, "C*": 2}, "sunlight_absorbed_by_an_opaque_piece_percent": 88, "daylight_through_a_10_nm_film_percent": 92, "width_of_hyperbolic_range_eV": 0.0, "absorption_of_a_small_sphere_in_water_um2_per_um3": {"400 to 700 nm": 2.3, "700 to 1350 nm": 3.4}, "mean_interband_ε2_from_800_to_2500_nm": 2.2}, "ground_state": {"method": "r²SCAN", "program": "dft", "energy_above_hull_meV_per_atom": 24, "magnetic_order": "ferromagnetic", "kind_of_order_is_decided_in_this_method": false}, "notes_on_the_results": {"notes": ["In this method it is a semimetal, whose few free carriers depend on how the Fermi level is smeared. Their plasma energy comes out under 0.1 eV, which is too rough to count as a value, and the plasmon gets none either.", "Up to 8 eV, the mean ε₂ of the transitions between bands has 5 peaks, of which the lowest in energy and the most prominent are 3.5 at 0.7 eV, 1.3 at 3.9 eV, 5.6 at 5.5 eV and 4.0 at 6.6 eV. It first reaches 1 at 0.45 eV.", "Between 0.5 and 5 eV, a small sphere of it in water absorbs with its most prominent peak at 1.26 eV, where its cross-section for each volume is 6.4 μm² per μm³ and ε is 1.9 + 2.6i for the polarisation that absorbs most. By 5 eV that cross-section has risen further, to 17. The sphere's plasmon needs ε₁ near −3.5 and a small ε₂.", "The remaining notes are on the crystal's structure and ground state.", "The magnetic order is undecided, since the lowest states are too close to rank with confidence.", "The ground state's bands, in r²SCAN, touch or overlap only slightly, and that functional can close a real gap.", "Spin–orbit coupling takes the ground state's density of states at the Fermi level from 0.03 to 0.26 per eV per atom."]}, "run_times": {"this_property": ["r²SCAN single point with independent-particle optics (12 atoms, 900 k-points, 55 empty bands, k·p interpolation between the k-points, spin-polarised): 3.9 min on 16 vCPUs (Intel Xeon)."]}}